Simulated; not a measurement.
{"formula": "La3YO6", "space_group": "Ia-3", "property": "Bader charges", "method": {"name": "r²SCAN, with Bader's analysis of the density", "program": "our DFT code", "known_error": "In our tests on over 100 crystals, our DFT code's and VASP's mean charges of an element differed by 0.01 e in the median, and by about 0.3 e at most, in perchlorates, where our DFT code's match a calculation with all the electrons."}, "notes": ["A Bader charge is not an oxidation state: in a salt it's usually smaller, and in an alloy it also counts how the atoms share the space.", "Our own script averages the atoms' charges, and gives any maximum of the density on a bond between two like atoms of a non-metal or metalloid to those atoms.", "The remaining notes are on the crystal's structure and ground state.", "The gap in r²SCAN is typically 20 to 30% too narrow, by our tests."], "values": {"mean_charges_e": {"La": 2.09, "Y": 2.23, "O": -1.42}, "mean_basin_volumes_Å3": {"La": 20.0, "Y": 13.5, "O": 17.0}}, "structure": {"cell": {"a": 11.192}, "sites": [["La", "24d", 0.2815, 0, 0.25], ["Y", "8a", 0, 0, 0], ["O", "48e", 0.0954, 0.1343, 0.6266]], "relaxed_in": "r²SCAN", "starting_structure": "an ordered model of a disordered alloy, made by putting other elements into a structure from the Materials Project or the Crystallography Open Database and relaxing it with the learned potential PET-OMat"}, "ground_state": {"method": "r²SCAN", "program": "our DFT code", "energy_above_hull_meV_per_atom": 23, "magnetic_order": "none"}, "notes_on_the_results": {"notes": ["The remaining notes are on the crystal's structure and ground state.", "Another structure of this formula, one built by analogy in space group R-3, lies 20 meV per atom below the crystal."]}, "run_times": {"this_property": ["Our DFT code, r²SCAN single point with Bader charges (40 atoms, 4×4×4 k-mesh): 13 s on 16 vCPUs (AMD EPYC)."]}}